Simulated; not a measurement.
{"formula": "Bi2Se3", "space_group": "P2_1/m", "property": "Seebeck coefficient against doping and temperature", "of": {"carriers": "holes"}, "method": {"name": "Boltzmann equation at a constant relaxation time, on HSE06's bands with spin–orbit coupling, as our own script fitted them to its levels and r²SCAN's", "program": "The DFT code and BoltzTraP2 26.3.1", "known_error": "In our tests on 16 doped crystals with gaps under 1 eV in r²SCAN, it missed 66 measured coefficients by 20 μV/K in the median, and nine in ten by under 70. Our checks add no k-points between the lines that a note describes, so a value can occasionally be off by several times what they show, above all where many bands cross near an edge, as in a supercell."}, "notes": ["The undoped values hang on the gap, and the coefficient above all on the assumption that electrons and holes have the same relaxation time. At 300 K they hold only for a perfect crystal, since a real one's defects can outnumber so few carriers.", "Each mass is that of one parabolic band with as many holes and the same conductivity or Seebeck coefficient. Those are of the holes alone, and count the undoped crystal's own among them.", "The values without an axis are for grains of all orientations side by side. In so low a symmetry the axes are the conductivity's principal ones, which are found anew at each doping and temperature.", "While one sign of carrier conducts, the coefficient depends on how the relaxation time changes with energy, and not on its length. The second set of values has scattering in proportion to the density of states, which in doped crystals missed measurements by more, nearly always falling short, and sometimes had the wrong sign.", "The highest power factor is sought among the dopings of 10¹⁷ to 10²¹ per cm³ that give the coefficient the carriers' own sign, and leave the Fermi level within 0.5 eV of the gap.", "Doping only moves the Fermi level in the static crystal's bands, which is crude at 10²¹ per cm³. Phonon drag and polarons are left out, and whether the crystal can be so doped or so heated isn't calculated.", "The remaining notes are on the crystal's structure and ground state.", "The ground state's two gaps alone don't show whether spin–orbit coupling has inverted the bands.", "Without spin–orbit coupling, the gap in r²SCAN+rVV10 of a compound of Pb, Bi or Po can be far wider than the real one, as it is in PbTe and Bi₂Te₃.", "With spin–orbit coupling a gap in r²SCAN+rVV10 is usually too narrow, unless the bands are inverted, so it needn't be nearer the real one than the gap without."], "caution": "Some of these results are doubtful; see the notes after them.", "values": {"net_doping_per_cm3": [1e+18, 1e+19, 1e+20, 1e+21], "seebeck_coefficient_microvolt_per_K": {"300 K": [611, 413, 218, 53], "600 K": [580, 481, 284, 100], "900 K": [-118, 361, 324, 138]}, "seebeck_coefficient_with_scattering_by_density_of_states_microvolt_per_K": {"300 K": [581, 383, 193, 29], "600 K": [-203, 426, 253, 65], "900 K": [-332, -202, 263, 97]}, "seebeck_coefficient_by_axis_microvolt_per_K": {"best conducting": {"300 K": [608, 410, 215, 45], "600 K": [560, 473, 276, 88], "900 K": [-197, 310, 313, 127]}, "second": {"300 K": [603, 405, 211, 58], "600 K": [610, 480, 285, 107], "900 K": [61, 431, 329, 145]}, "third": {"300 K": [660, 461, 259, 67], "600 K": [574, 512, 314, 118], "900 K": [-138, 363, 348, 155]}}, "conductivity_over_relaxation_time_1e18_per_ohm_m_s": {"300 K": [0.03, 0.3, 3.0, 26], "600 K": [0.03, 0.27, 2.7, 23], "900 K": [0.22, 0.3, 2.4, 21]}, "conductivity_over_relaxation_time_by_axis_1e18_per_ohm_m_s": {"best conducting": {"300 K": [0.046, 0.46, 4.5, 37], "600 K": [0.044, 0.4, 4.0, 32], "900 K": [0.37, 0.44, 3.3, 28]}, "second": {"300 K": [0.035, 0.35, 3.4, 29], "600 K": [0.033, 0.31, 3.0, 27], "900 K": [0.18, 0.32, 2.7, 24]}, "third": {"300 K": [0.0083, 0.084, 0.92, 12], "600 K": [0.012, 0.1, 1.1, 11], "900 K": [0.1, 0.13, 1.1, 10]}}, "undoped_seebeck_coefficient_microvolt_per_K": {"300 K": -647, "600 K": -309, "900 K": -193}, "undoped_seebeck_coefficient_with_scattering_by_density_of_states_microvolt_per_K": {"300 K": -1006, "600 K": -490, "900 K": -324}, "undoped_seebeck_coefficient_by_axis_microvolt_per_K": {"best conducting": {"300 K": -623, "600 K": -360, "900 K": -263}, "second": {"300 K": -582, "600 K": -182, "900 K": -27}, "third": {"300 K": -834, "600 K": -366, "900 K": -209}}, "undoped_conductivity_over_relaxation_time_1e18_per_ohm_m_s": {"300 K": 1.6e-05, "600 K": 0.018, "900 K": 0.23}, "undoped_conductivity_over_relaxation_time_by_axis_1e18_per_ohm_m_s": {"best conducting": {"300 K": 2.3e-05, "600 K": 0.029, "900 K": 0.41}, "second": {"300 K": 1.7e-05, "600 K": 0.016, "900 K": 0.18}, "third": {"300 K": 8.7e-06, "600 K": 0.0089, "900 K": 0.11}}, "undoped_carriers_of_each_sign_per_cm3": {"300 K": 96000000000000.0, "600 K": 1.4e+17, "900 K": 2.5e+18}, "fermi_level_below_the_valence_band_top_eV": {"300 K": [-0.12, -0.06, 0.01, 0.14], "600 K": [-0.29, -0.17, -0.05, 0.13], "900 K": [-0.4, -0.3, -0.12, 0.1]}, "conductivity_mass_in_electron_masses": {"300 K": [0.94, 0.95, 0.95, 1.1], "600 K": [1.0, 1.0, 1.0, 1.2], "900 K": [1.2, 1.2, 1.2, 1.4]}, "seebeck_mass_in_electron_masses": {"300 K": [2.5, 2.5, 2.4, 1.8], "600 K": [2.1, 2.1, 2.1, 1.8], "900 K": [2.0, 2.0, 1.9, 1.8]}, "highest_power_factor_over_relaxation_time_1e10_W_per_m_K2_s": {"300 K": 15, "600 K": 29, "900 K": 42}, "doping_at_that_power_factor_per_cm3": {"300 K": 2e+20, "600 K": 4e+20, "900 K": 6e+20}, "seebeck_coefficient_at_that_power_factor_microvolt_per_K": {"300 K": 162, "600 K": 172, "900 K": 173}, "gap_of_these_bands_eV": 0.62}, "structure": {"cell": {"a": 7.186, "b": 4.129, "c": 10.518, "beta": 99.43}, "sites": [["Bi", "2e", 0.1417, 0.25, 0.1412], ["Bi", "2e", 0.2668, 0.25, 0.5168], ["Se", "2e", 0.5306, 0.25, 0.3313], ["Se", "2e", 0.7614, 0.25, 0.0248], ["Se", "2e", 0.9483, 0.25, 0.6626]], "relaxed_in": "r²SCAN+rVV10", "starting_structure": "a calculated one from the Open Quantum Materials Database"}, "ground_state": {"method": "r²SCAN+rVV10", "program": "dft", "energy_above_hull_meV_per_atom": 36, "magnetic_order": "none"}, "notes_on_the_results": {"notes": ["The bands are r²SCAN's, corrected by a fit to HSE06's own levels at 38 k-points. Near the edges the fit misses a point that is left out of it by about 3 meV, on average.", "The bands have a gap of 0.62 eV, against a gap of 0.47 eV in r²SCAN with spin–orbit coupling. HSE06 was made self-consistent on a thin k-mesh, which can widen a narrow gap by about 0.05 eV.", "Within 0.3 eV of their top, the valence bands have maxima at a point near k = (0, 0.27, 0) (2 valleys) and at Γ (one valley, 0.03 eV lower). Here k is in the reciprocal axes of the conventional cell. Valleys with a barrier of under 15 meV between them count as one. Where two bands cross, the interpolation can make the crossing look like a valley.", "The sums count the calculated bands' states within 1.2 eV of the band edges, with BoltzTraP2's limit on the Fermi function's argument (fd._FD_XMAX) set to 60. For the second set, our script finds the mean squared velocity at each energy in bins of 0.005 meV, on up to eight randomly shifted k-meshes.", "BoltzTraP2 interpolated the bands from 1,130 k-points that symmetry leaves distinct, and misses further points near the edges by about 1 meV. The crystal's lattice planes lie up to 10.4 Å apart, so each k-point near a band edge was put on a line of 12 across the zone, at right angles to those planes. As a check, the sums were repeated with lines of half as many, and with a Fourier series that is smoother from one line to the next, each time with other random shifts. That changes the given tables of Seebeck coefficients and conductivities by 1% or less, with a coefficient's size taken as at least 86 μV/K and at most 500.", "The undoped crystal's own electrons and holes change the coefficient by 10 μV/K or more up to 10¹⁸ per cm³ at 600 K and up to 10¹⁹ at 900 K, and the second set's often at heavier doping and lower temperature too. Those values, of which some even have their sign reversed, hang on the gap, and on giving electrons and holes the same relaxation time.", "The remaining notes are on the crystal's structure and ground state.", "The crystal lies 36 meV per atom above another structure of this formula, a measured one (COD 9011965) in space group R-3m."]}, "run_times": {"this_property": ["r²SCAN single point, 2 runs (10 atoms): 13 s (36 k-points) and 19 s (144 k-points) on 4 vCPUs (AMD EPYC).", "r²SCAN single point with band energies (10 atoms, 36 k-points, bands at 89 k-points): 12 s on 16 vCPUs (AMD EPYC).", "r²SCAN single point with band energies (10 atoms, 36 k-points, bands at 36 k-points): 18 s on 4 vCPUs (AMD EPYC).", "r²SCAN+SOC single point with band energies, 11 runs (10 atoms, 36 k-points): from 11 s (bands at 8 k-points) to 79 s (bands at 72 k-points) on 16 vCPUs (Intel Xeon), summing to 6.9 min.", "Gaussian-process model of a hybrid's correction to the bands, 3 runs: 1 to 5 s each on 4 vCPUs (AMD EPYC), summing to 8 s.", "HSE06+SOC single point with band energies, 3 runs (10 atoms, 18 k-points, light settings): from 69 s to 1.9 min (both of those: bands at 9 k-points) on 32 vCPUs, summing to 4.7 min.", "r²SCAN+SOC single point with band energies, 7 runs (10 atoms, 36 k-points): from 38 s to 81 s (both of those: bands at 94 k-points) on 16 vCPUs (Intel Xeon), summing to 6.2 min.", "BoltzTraP2, band interpolation and Boltzmann transport, 3 runs (10 atoms, 9 bands): from 32 s to 54 s (both of those: 1,130 irreducible k-points) on 4 vCPUs (AMD EPYC), summing to 2.1 min.", "BoltzTraP2, band interpolation and search for valleys (10 atoms, 9 bands, 479 irreducible k-points): 16 s on 4 vCPUs (AMD EPYC).", "Together these used 6.2 vCPU-hours."]}}